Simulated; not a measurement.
{"formula": "PtAu5", "space_group": "C2/m", "property": "orbital make-up of the electronic states", "method": {"name": "r²SCAN, with Löwdin's projections of the states", "program": "our DFT code", "known_error": "In our tests on 61 crystals, our DFT code and VASP agreed within 0.05 eV on a centre and 1 point on a share nine times in ten, but another choice of orbitals often changes a share by 10 to 60% of itself, and typically moves a centre by 0.1 eV, or by 0.3 for an early metal's d and 0.7 for a metal's p."}, "notes": ["Our DFT code projects the states on free atoms' orbitals, made orthogonal by Löwdin's method, and our own script averages over energy, so counts and shares are approximate.", "A shell's centre is the mean energy of the middle 80% of its filled states, over all its element's atoms, and its marks are the means around their 10% and 90% points. Its count includes its share of the bonds, so a formally empty shell has one too.", "Energies are from the Fermi level, and states are counted down to −12 eV. A shell may have gaps between its marks, so its centre is a mean and needn't be a level. Weight in a distant band can pull a mark far out, and the centre too.", "Densities of states are of both spins, and are converged to about 5%, except beside narrow peaks and in dips. Those at the Fermi level are averaged over about 0.1 eV, so beside a steep edge they take in its tail.", "These states are calculated without spin–orbit coupling, which would split Au 5d and Pt 5d."], "caution": "Some of these results are doubtful; see the notes after them.", "values": {"filled_shells": {"Pt 5d": {"electrons_per_atom": 9.2, "centre_eV": -2.44, "lower_mark_eV": -5.5, "upper_mark_eV": -0.8}, "Au 5d": {"electrons_per_atom": 9.7, "centre_eV": -4.24, "lower_mark_eV": -6.3, "upper_mark_eV": -2.0}}, "states_at_the_fermi_level_per_eV_per_atom": 0.31, "mean_states_per_eV_per_atom_in_ranges_from_the_fermi_level": {"−1.5 to 0 eV": 0.75, "−0.3 to 0 eV": 0.35, "0 to 0.3 eV": 0.28, "0 to 1.5 eV": 0.28}, "shares_at_the_fermi_level_percent": {"Au 5d": 27, "Pt 5d": 25, "the rest": 49}, "states_at_the_fermi_level_per_eV_per_atom_of_its_element": {"Pt 5d": 0.46, "Au 5d": 0.099}}, "structure": {"cell": {"a": 9.529, "b": 2.949, "c": 8.059, "beta": 114.95}, "sites": [["Pt", "2a", 0, 0, 0], ["Au", "2c", 0, 0, 0.5], ["Au", "4i", 0.3323, 0, 0.6708], ["Au", "4i", 0.3362, 0, 0.1637]], "relaxed_in": "r²SCAN", "starting_structure": "a calculated one from the Alexandria database"}, "ground_state": {"method": "r²SCAN", "program": "our DFT code", "energy_above_hull_meV_per_atom": 11, "magnetic_order": "none"}, "notes_on_the_results": {"notes": ["Within 1.5 eV of the Fermi level the density of states, per eV and atom and averaged over about 0.1 eV, is highest (1.28) at −1.30 eV. Within 1.5 eV of the Fermi level it is lowest (0.27) at +0.40 eV.", "The rest of the states lies in shells that aren't named, such as most elements' outer s, or in no orbital, as between the atoms. At the Fermi level it is so large that the named shells are a poor description. Most metals' empty p shells aren't projected on, so their neighbours' counts and shares take in part of that weight."]}, "run_times": {"this_property": ["Our DFT code, r²SCAN single point with density of states (6 atoms, 13×13×13 k-mesh, 24×24×24 k-mesh for the density of states): 88 s on 16 vCPUs (AMD EPYC)."]}}